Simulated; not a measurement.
{"formula": "La3Ni3Sb4", "space_group": "I-43d", "property": "plasma frequency and Fermi velocity", "method": {"name": "r²SCAN", "program": "The DFT code and BoltzTraP2 26.3.1", "known_error": "In our tests on 28 metals, its plasma frequencies missed the measured ones by 13% in the median and were mostly too high, most of all in the magnets Fe and FeSn, at 1.7 and 2.6 times the measured."}, "notes": ["BoltzTraP2 interpolated the bands from 328 irreducible k-points. The sums over the Fermi surface are at 300 K, without spin–orbit coupling. The plasma frequency is Drude's, unscreened. All electrons are taken to have one mean free path λ, which isn't calculated. Correlations that make electrons heavier are left out."], "structure": {"cell": {"a": 9.771}, "sites": [["La", "12a", 0.375, 0, 0.25], ["Ni", "12b", 0.875, 0, 0.25], ["Sb", "16c", 0.0735, 0.0735, 0.0735]], "relaxed_in": "r²SCAN", "starting_structure": "a calculated one from the Alexandria database"}, "values": {"plasma_frequency_eV": 1.32, "rms_fermi_velocity_1e5_m_per_s": 1.32, "resistivity_times_mean_free_path_1e-16_ohm_m2": 43.7}, "ground_state": {"method": "r²SCAN", "program": "dft", "energy_above_hull_meV_per_atom": 77, "magnetic_order": "none"}, "notes_on_the_results": {"notes": ["On their own k-mesh, these sums have 0.90 states per eV and atom at the Fermi level."]}, "run_times": {"this_property": ["r²SCAN single point with band energies, 9 runs (20 atoms, 5×5×5 k-mesh): from 19 s (bands at 16 k-points) to 3.0 min (bands at 328 k-points) on 16 vCPUs, summing to 13 min.", "BoltzTraP2, band interpolation and Boltzmann transport, 5 runs (20 atoms, 10 bands): from 2 s (56 irreducible k-points) to 6 s (29 irreducible k-points) on 4 vCPUs (AMD EPYC), summing to 19 s.", "Together these used 3.4 vCPU-hours."]}}